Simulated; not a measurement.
{"series": "Ag on Si's site in 4H-SiC, at each charge, as a scatterer of heat", "what_changes": "the charge", "about": "These values are gathered from the members' own records, and the series may have further members that aren't given here. A pair of members is compared in the methods that have both. The methods disagree on it if two put it in opposite orders, each by more than any stated margin, and it's otherwise too close to tell if one is within that margin. Signs are counted likewise. A percentage is null where the mean size is within the margin. Agreement between methods doesn't show that they're right.", "quantities": [{"quantity": "the thermal resistivity that 1e20 defects per cm³ add at 300 K, in m K/kW", "methods_and_checks": ["Each value is from VASP's force constants in that method, our T-matrix for one defect, and phono3py's Boltzmann equation, with our own sum over the three lowest branches. HSE06 and PBEsol take part of their force constants from r²SCAN, so the three aren't independent. Scattering by free carriers is left out, and for dopants that give them the measured added resistivity is typically four times r²SCAN's. For other impurities r²SCAN's is typically off by a factor of 1.6, either way. Both missed our pass mark of 1.5. Defects nearly always lower the conductivity, so the tally of signs says little here."], "members": [{"member": "a charge of 0", "note": "It's at 2b (0.3333, 0.6667, 0.25).", "r²SCAN": 4.31, "HSE06": 4.28, "PBEsol": 4.57}, {"member": "a charge of −1", "note": "It's rough in r²SCAN and PBEsol, for a reason that its own record gives. It's at 2b (0.3333, 0.6667, 0.25).", "r²SCAN": 7.6, "PBEsol": 6.99}], "agreement": {"all methods": {"on_each_member's_sign": {"agree": 2, "disagree": 0}, "on_each_pair's_order": {"agree": 1, "disagree": 0}}, "PBEsol against r²SCAN": {"on_each_member's_sign": {"agree": 2, "disagree": 0}, "on_each_pair's_order": {"agree": 1, "disagree": 0}, "mean_difference": -0.175, "mean_absolute_difference_as_percent_of_the_mean_size": 7.3, "mean_absolute_difference_in_changes_between_members_as_percent_of_their_mean_size": 26.4}}}, {"quantity": "the fall in the conductivity, as a mean over directions, at 300 K with 1e20 defects per cm³, in per cent", "methods_and_checks": ["Each value is from VASP's force constants in that method, our T-matrix for one defect, and phono3py's Boltzmann equation, with our own sum over the three lowest branches. HSE06 and PBEsol take part of their force constants from r²SCAN, so the three aren't independent. Scattering by free carriers is left out, and for dopants that give them the measured added resistivity is typically four times r²SCAN's. For other impurities r²SCAN's is typically off by a factor of 1.6, either way. Both missed our pass mark of 1.5. Defects nearly always lower the conductivity, so the tally of signs says little here."], "members": [{"member": "a charge of 0", "note": "It's at 2b (0.3333, 0.6667, 0.25).", "r²SCAN": 64.0, "HSE06": 66.0, "PBEsol": 65.4}, {"member": "a charge of −1", "note": "It's rough in r²SCAN and PBEsol, for a reason that its own record gives. It's at 2b (0.3333, 0.6667, 0.25).", "r²SCAN": 75.8, "PBEsol": 74.4}], "agreement": {"margin": 1.0, "all methods": {"on_each_member's_sign": {"agree": 2, "disagree": 0}, "on_each_pair's_order": {"agree": 1, "disagree": 0}}, "PBEsol against r²SCAN": {"on_each_member's_sign": {"agree": 2, "disagree": 0}, "on_each_pair's_order": {"agree": 1, "disagree": 0}, "mean_difference": 0.0, "mean_absolute_difference_as_percent_of_the_mean_size": 2.0, "mean_absolute_difference_in_changes_between_members_as_percent_of_their_mean_size": 23.7}}}, {"quantity": "the guest's mean stiffness against being moved alone, as a change in per cent from that of the atom that it replaces", "methods_and_checks": ["Each value is from VASP's force constants in that method, our T-matrix for one defect, and phono3py's Boltzmann equation, with our own sum over the three lowest branches. HSE06 and PBEsol take part of their force constants from r²SCAN, so the three aren't independent. Scattering by free carriers is left out, and for dopants that give them the measured added resistivity is typically four times r²SCAN's. For other impurities r²SCAN's is typically off by a factor of 1.6, either way. Both missed our pass mark of 1.5."], "members": [{"member": "a charge of 0", "note": "It's at 2b (0.3333, 0.6667, 0.25).", "r²SCAN": -56.0, "HSE06": -56.0, "PBEsol": -53.0}, {"member": "a charge of −1", "note": "It's rough in r²SCAN and PBEsol, for a reason that its own record gives. It's at 2b (0.3333, 0.6667, 0.25).", "r²SCAN": -56.0, "PBEsol": -53.0}], "agreement": {"margin": 2.0, "all methods": {"on_each_member's_sign": {"agree": 2, "disagree": 0}, "on_each_pair's_order": {"agree": 0, "disagree": 0, "too_close_to_tell": 1}}, "PBEsol against r²SCAN": {"on_each_member's_sign": {"agree": 2, "disagree": 0}, "on_each_pair's_order": {"agree": 0, "disagree": 0, "too_close_to_tell": 1}, "mean_difference": 3.0, "mean_absolute_difference_as_percent_of_the_mean_size": 5.4, "mean_absolute_difference_in_changes_between_members_as_percent_of_their_mean_size": null}}}]}